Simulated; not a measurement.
{"formula": "CsAuI3", "space_group": "I4/mmm", "property": "relaxed structure and ground state", "method": {"name": "LDA", "program": "dft", "in_general": "The crystal is relaxed with density functional theory in a plane-wave PAW code, using LDA, the local density approximation, with spin. DFT starts from a learned potential's guess (PET-MAD or PET-OMat) where that lies near the starting structure, and from the starting structure too where the guess goes far. A few collinear magnetic orders are tried wherever a moment survives, and the relaxation keeps the starting symmetry unless such an order lowers it. All this is at 0 K, for perfectly ordered crystals, without zero-point energy, spin–orbit coupling, a Hubbard U or long-range dispersion forces.", "caveats": ["Spin–orbit coupling, which is left out, may narrow or close this gap. In our tests on 207 iodides, pooled over methods from PBE and r²SCAN to hybrids and G₀W₀, it took 0.2 eV off the gap in the median, and up to 0.5.", "Its PAW files were made for PBE, and in tests two programs' LDA formation energies typically differed by 0.01 eV per atom, and by 0.02 in oxides."]}, "structure": {"cell": {"a": 7.999, "c": 11.612}, "sites": [["Cs", "4d", 0, 0.5, 0.25], ["Au", "2a", 0, 0, 0], ["Au", "2b", 0, 0, 0.5], ["I", "4e", 0, 0, 0.2246], ["I", "8h", 0.2642, 0.2642, 0]], "relaxed_in": "LDA", "starting_structure": "a measured one from the Crystallography Open Database", "before_relaxation": {"space_group": "I4/mmm", "cell": {"a": 8.284, "c": 12.092}, "sites": [["Cs", "4d", 0, 0.5, 0.25], ["Au", "2a", 0, 0, 0], ["Au", "2b", 0, 0, 0.5], ["I", "4e", 0, 0, 0.2139], ["I", "8h", 0.2742, 0.2742, 0]]}}, "values": {"volume_Å3_per_atom": 37.15, "density_g_per_cm3": 6.35, "formation_energy_eV_per_atom": -0.714, "band_gap_eV": 0.19, "least_direct_gap_eV": 0.23, "magnetic_order": "none"}, "measured": ["Measured at 297 K: a = 8.284 Å and c = 12.092 Å (Matsushita et al., Acta Crystallographica C, 1997; COD 2006239). The relaxed volume is 10.5% smaller. In the measured cell, the relaxed fractional coordinates put every atom within 0.13 Å of its measured place."], "notes_on_the_results": {"notes": ["Relaxed CsAuI₃: space group I4/mmm, 10 atoms in the primitive cell, 37.15 Å³ per atom, 6.35 g/cm³", "Neighbours: Cs has 12 I (4 at 4.01 and 8 at 4.06 Å) [CsI₁₂ cuboctahedron]. Au1 has 6 I (2 at 2.61 and 4 at 2.99 Å, the nearest two 180° apart). Au2 has 6 I (4 at 2.67 and 2 at 3.20 Å). I1 has 2 Au at 2.61 and 3.20 Å (180° apart) and 4 Cs at 4.01 Å. I2 has 2 Au at 2.67 and 2.99 Å (180° apart) and 4 Cs at 4.06 Å.", "Formation energy: −0.714 eV per atom, from bcc Cs (space group Im-3m), fcc Au (space group Fm-3m) and solid I₂ (space group Cmce).", "Magnetism: no moments survive from a start with parallel spins.", "Band gap (LDA): 0.19 eV, indirect, from a point near k = (0.4, 0, 0) to a point near k = (0.48, 0, 0.02). At their nearest, the two edges' k-points lie 0.06 Å⁻¹ apart. The least direct gap is 0.23 eV, at a point near k = (0.45, 0, 0.02). Spin–orbit coupling, which is left out, may narrow or close this gap. In our tests on 207 iodides, pooled over methods from PBE and r²SCAN to hybrids and G₀W₀, it took 0.2 eV off the gap in the median, and up to 0.5. Here k is in the reciprocal axes of the conventional cell."]}, "run_times": {"this_calculation": ["LDA single point, 4 runs (10 atoms): from 11 s (75 k-points, light settings) to 18 s (128 k-points) on 4 vCPUs (Intel Xeon), summing to 59 s.", "LDA relaxation, 2 runs (10 atoms): 20 s (5×5×5 k-mesh, 2 steps) and 22 s (75 k-points, 6 steps) on 4 vCPUs.", "LDA single point with band energies, 4 runs (10 atoms, 75 k-points): from 16 s (bands at 22 k-points) to 30 s (bands at 60 k-points) on 4 vCPUs (Intel Xeon), summing to 86 s.", "Together these used 12 vCPU-minutes."]}}